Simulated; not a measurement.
{"formula": "Zr3CoGe2", "space_group": "Pnma", "property": "orbital make-up of the electronic states", "method": {"name": "r²SCAN, with Löwdin's projections of the states", "program": "our DFT code", "known_error": "In our tests on 61 crystals, our DFT code and VASP agreed within 0.05 eV on a centre and 1 point on a share nine times in ten, but another choice of orbitals often changes a share by 10 to 60% of itself, and typically moves a centre by 0.1 eV, or by 0.3 for an early metal's d and 0.7 for a metal's p."}, "notes": ["Our DFT code projects the states on free atoms' orbitals, made orthogonal by Löwdin's method, and our own script averages over energy, so counts and shares are approximate.", "A shell's centre is the mean energy of the middle 80% of its filled states, over all its element's atoms, and its marks are the means around their 10% and 90% points. Its count includes its share of the bonds, so a formally empty shell has one too.", "Energies are from the Fermi level, and states are counted down to −12 eV, or −17 for Zr 4d, Ge 4s and Ge 4p. A shell may have gaps between its marks, so its centre is a mean and needn't be a level. Weight in a distant band can pull a mark far out, and the centre too.", "Densities of states are of both spins, and are converged to about 5%, except beside narrow peaks and in dips. Those at the Fermi level are averaged over about 0.1 eV, so beside a steep edge they take in its tail.", "The rest of the states lies in shells that aren't named, such as most elements' outer s, or in no orbital, as between the atoms. Most metals' empty p shells aren't projected on, so their neighbours' counts and shares take in part of that weight.", "The remaining notes are on the crystal's structure and ground state.", "r²SCAN puts the magnetic metals Cr, Fe and Co too low in energy beside many of their compounds, so one that has been made can seem unstable, most of all where that element is among its competing phases.", "r²SCAN can give a metal moments that are too large, or that the real one lacks, and can choose the wrong order."], "values": {"filled_shells": {"Zr 4d": {"electrons_per_atom": 3.1, "centre_eV": -2.02, "lower_mark_eV": -5.6, "upper_mark_eV": -0.4}, "Co 3d": {"electrons_per_atom": 7.9, "centre_eV": -2.04, "lower_mark_eV": -3.5, "upper_mark_eV": -0.7}, "Ge 4s": {"electrons_per_atom": 1.3, "centre_eV": -9.11, "lower_mark_eV": -9.9, "upper_mark_eV": -6.7}, "Ge 4p": {"electrons_per_atom": 3.2, "centre_eV": -2.95, "lower_mark_eV": -4.7, "upper_mark_eV": -1.0}}, "states_at_the_fermi_level_per_eV_per_atom": 0.53, "mean_states_per_eV_per_atom_in_ranges_from_the_fermi_level": {"−1.5 to 0 eV": 0.9, "−0.3 to 0 eV": 0.68, "0 to 0.3 eV": 0.48, "0 to 1.5 eV": 0.59}, "shares_at_the_fermi_level_percent": {"Zr 4d": 64, "Co 3d": 22, "Ge 4p": 9, "the rest": 6}, "states_at_the_fermi_level_per_eV_per_atom_of_its_element": {"Zr 4d": 0.68, "Co 3d": 0.69, "Ge 4s": 0.006, "Ge 4p": 0.14}}, "structure": {"cell": {"a": 10.744, "b": 3.907, "c": 10.495}, "sites": [["Zr", "4c", 0.0506, 0.25, 0.1244], ["Zr", "4c", 0.2168, 0.25, 0.8048], ["Zr", "4c", 0.3795, 0.25, 0.0625], ["Co", "4c", 0.1341, 0.25, 0.3603], ["Ge", "4c", 0.3087, 0.25, 0.5047], ["Ge", "4c", 0.4836, 0.25, 0.8117]], "relaxed_in": "r²SCAN", "starting_structure": "a calculated one from the Alexandria database"}, "ground_state": {"method": "r²SCAN", "program": "our DFT code", "energy_above_hull_meV_per_atom": 29, "magnetic_order": "antiferromagnetic"}, "notes_on_the_results": {"notes": ["Within 1.5 eV of the Fermi level the density of states, per eV and atom and averaged over about 0.1 eV, is highest (1.33) at −1.45 eV. Within 1.5 eV of the Fermi level it is lowest (0.41) at +0.10 eV."]}, "run_times": {"this_property": ["Our DFT code, r²SCAN single point with density of states (24 atoms, 144 k-points, 714-point k-mesh for the density of states, spin-polarised): 4.4 min on 16 vCPUs (AMD EPYC)."]}}